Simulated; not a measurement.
{"formula": "Ti4CrCo3", "space_group": "P4/mmm", "property": "electric field gradients and quadrupole couplings", "method": {"name": "r²SCAN", "program": "dft", "known_error": "In our tests on 74 crystals, none a known magnet or with a U, 83 quadrupole couplings lay typically 10% from the measured ones, but small ones can be far off, and in four salts with nearly degenerate d orbitals Fe's Mössbauer splittings were mostly 1.6 to 3 times too large."}, "notes": ["The gradients are for atoms at rest. Vzz is the tensor's principal value of largest size. A coupling is the size of eQVzz/h, for the isotope's tabulated quadrupole moment Q (Stone, IAEA, INDC(NDS)-0833, 2021). A site's number counts its element's sites in the structure's order.", "The gradients are those of the magnetic state, whose order, uneven filling of the orbitals or slight distortion can give a site a gradient or an asymmetry that the structure's symmetry forbids. Where it makes a site's atoms differ, the largest is given. An NQR line leaves out the hyperfine field of that order, which would split it.", "The remaining notes are on the crystal's structure and ground state.", "r²SCAN puts the magnetic metals Cr, Fe and Co too low in energy beside many of their compounds, so one that has been made can seem unstable, most of all where that element is among its competing phases.", "r²SCAN can give a metal moments that are too large, or that the real one lacks, and can choose the wrong order."], "caution": "Some of these results are doubtful; see the notes after them.", "structure": {"cell": {"a": 2.991, "c": 12.133}, "sites": [["Ti", "2g", 0, 0, 0.1293], ["Ti", "2g", 0, 0, 0.3765], ["Cr", "1c", 0.5, 0.5, 0], ["Co", "1d", 0.5, 0.5, 0.5], ["Co", "2h", 0.5, 0.5, 0.2559]], "relaxed_in": "r²SCAN", "starting_structure": "a calculated one from the Alexandria database"}, "values": {"sites": {"Ti1": {"Vzz_1e21_V_per_m2": 0.22, "asymmetry": 0.0, "isotope": "49Ti", "quadrupole_coupling_size_MHz": 1.33, "highest_NQR_line_MHz": 0.285}, "Ti2": {"Vzz_1e21_V_per_m2": 0.1, "asymmetry": 0.0, "isotope": "49Ti", "quadrupole_coupling_size_MHz": 0.611, "highest_NQR_line_MHz": 0.131}, "Cr": {"Vzz_1e21_V_per_m2": 3.34, "asymmetry": 0.0, "isotope": "53Cr", "quadrupole_coupling_size_MHz": 12.1, "highest_NQR_line_MHz": 6.06}, "Co1": {"Vzz_1e21_V_per_m2": -0.27, "asymmetry": 0.0, "Vzz_axis": "along c", "isotope": "59Co", "quadrupole_coupling_size_MHz": 2.7, "highest_NQR_line_MHz": 0.578}, "Co2": {"Vzz_1e21_V_per_m2": -1.32, "asymmetry": 0.0, "Vzz_axis": "along c", "isotope": "59Co", "quadrupole_coupling_size_MHz": 13.4, "highest_NQR_line_MHz": 2.87}}}, "ground_state": {"method": "r²SCAN", "program": "dft", "energy_above_hull_meV_per_atom": 18, "magnetic_order": "ferrimagnetic"}, "notes_on_the_results": {"notes": ["At Co1, a coarser mesh of k-points changes the gradient by 9%.", "By Löwdin's projections, Co1's d orbitals hold 7.79 electrons, and dxy + dx²−y² − (dxz + dyz)/2 − dz² is 0.00, with z along the axis of Vzz; Co2's d orbitals hold 7.82 electrons, and dxy + dx²−y² − (dxz + dyz)/2 − dz² is 0.00, with z along the axis of Vzz. These counts move charge from anions to cations, so they compare only between sites with like neighbours, and to about 0.03 electron. A positive imbalance makes Vzz more positive, but uneven p orbitals, which aren't counted, often outweigh it.", "At Ti1, Ti2 and Cr, a coarser mesh of k-points may change the gradient by up to a quarter, or by 0.04 × 10²¹ V/m² where it is small."]}, "run_times": {"this_property": ["r²SCAN single point with electric field gradients, 2 runs (8 atoms, spin-polarised): 40 s (1,734 k-points) and 75 s (3,610 k-points) on 16 vCPUs (AMD EPYC).", "r²SCAN single point (8 atoms, 864 k-points, spin-polarised): 77 s on 4 vCPUs (AMD EPYC).", "Together these used 36 vCPU-minutes."]}}